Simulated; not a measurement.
{"formula": "Lu2Pt", "space_group": "Pnma", "property": "Bader charges", "method": {"name": "r²SCAN, with Bader's analysis of the density", "program": "our DFT code", "known_error": "In our tests on over 100 crystals, our DFT code's and VASP's mean charges of an element differed by 0.01 e in the median, and by about 0.3 e at most, in perchlorates, where our DFT code's match a calculation with all the electrons."}, "notes": ["Sites are numbered by element in the order of the structure's list, and are given only where an element's atoms differ by 0.05 e or more.", "A Bader charge is not an oxidation state: in a salt it's usually smaller, and in an alloy it also counts how the atoms share the space.", "Our own script averages the atoms' charges, and gives any maximum of the density on a bond between two like atoms of a non-metal or metalloid to those atoms.", "Electrons between the atoms, as in an electride, count as an atom's unless the density has a maximum there.", "The values leave out spin–orbit coupling."], "values": {"mean_charges_e": {"Lu": 1.44, "Pt": -2.88}, "charges_of_unlike_sites_e": {"Lu1": 1.47, "Lu2": 1.41}, "mean_basin_volumes_Å3": {"Lu": 16.7, "Pt": 35.9}}, "structure": {"cell": {"a": 6.954, "b": 4.663, "c": 8.55}, "sites": [["Lu", "4c", 0.0118, 0.25, 0.1687], ["Lu", "4c", 0.1445, 0.25, 0.5781], ["Pt", "4c", 0.2416, 0.25, 0.9035]], "relaxed_in": "r²SCAN", "starting_structure": "a calculated one from the Materials Project"}, "ground_state": {"method": "r²SCAN", "program": "our DFT code", "energy_above_hull_meV_per_atom": 0, "magnetic_order": "none"}, "run_times": {"this_property": ["Our DFT code, r²SCAN single point with Bader charges (12 atoms, 320 k-points): 47 s on 16 vCPUs (Intel Xeon)."]}}